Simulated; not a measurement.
{"formula": "K3LiMn2Br9", "space_group": "P-3m1", "property": "magnetocrystalline anisotropy and orbital moments", "method": {"name": "r²SCAN with spin–orbit coupling, by second variation with a local stand-in for r²SCAN's exchange–correlation kernel in the spins' response", "program": "dft", "known_error": "On 20 ferromagnetic metals in our tests, given their measured structures and orders, it had the measured easy direction for 15 and the anisotropy constant within a factor of two for 10, but another order can reverse its sign."}, "notes": ["The finest k-mesh has 800 points, with 230 empty bands and a smearing of 0.1 eV.", "An element's sites are numbered as they come in the structure.", "The remaining notes are on the crystal's structure and ground state.", "r²SCAN+U+rVV10 can choose the wrong magnetic order, or give one to a crystal that really has none."], "caution": "The crystal's structure or ground state is in some doubt; see the notes after the results.", "structure": {"cell": {"a": 7.378, "c": 9.085}, "sites": [["K", "1a", 0, 0, 0], ["K", "2d", "1/3", "2/3", 0.3477], ["Li", "1b", 0, 0, 0.5], ["Mn", "2d", "1/3", "2/3", 0.826], ["Br", "3e", 0.5, 0, 0], ["Br", "6i", 0.167, 0.833, 0.6717]], "relaxed_in": "r²SCAN+U+rVV10 (U = 1.7 eV on Mn)", "starting_structure": "a calculated one from the Alexandria database"}, "values": {"anisotropy_constant_MJ_per_m3": null}, "ground_state": {"method": "r²SCAN+U+rVV10", "program": "dft", "energy_above_hull_meV_per_atom": 54, "magnetic_order": "ferromagnetic"}, "notes_on_the_results": {"notes": ["None of the figures below is given as a value, since it is an oxide or a halide that comes out as a metal, which is often false and then spoils the anisotropy.", "Spin–orbit coupling is added to the collinear state by second variation. In r²SCAN the spin moments within atomic spheres are Mn 4.17 μB. This calculation leaves out the U, so its moments and gap differ from the ground state's. The net spin moment gives μ₀M = 0.24 T.", "The easy axis comes out as c. Spins at right angles to it, along a, cost 0.0356 meV per magnetic atom more, so K = 0.0266 MJ/m³, to within about 0.0105 from the k-points and their smearing.", "Orbital moments within atomic spheres, in second variation, with the spins along c and then along a, and positive where parallel to the atom's spin: Mn 0.017 and 0.016; Br1 0.006 and 0.005; Br2 −0.003 and −0.003 μB.", "The remaining notes are on the crystal's structure and ground state.", "The ground state's Fermi level lies about 0.3 eV below a gap of about 2.9 eV, with 1 hole between them for every 15 atoms.", "The crystal comes out as a metal with its U, which suits insulators: a U favours moments, and an order of charges or orbitals that would open a gap can be missed."]}, "run_times": {"this_property": ["r²SCAN single point with force-theorem magnetic anisotropy, 2 runs (15 atoms, 100 k-points, spin-polarised): 64 s and 3.5 min (800-point k-mesh for the non-self-consistent bands) on 16 vCPUs (Intel Xeon).", "pymatgen, Ewald sums of magnetic dipoles: 1 s on 4 vCPUs (AMD EPYC).", "Together these used 73 vCPU-minutes."]}}